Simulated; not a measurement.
{"formula": "LaRhSi2", "space_group": "Cmcm", "property": "surface energy and work function", "of": {"face": "(0 1 0)", "terminations": ["half a plane of La, with Rh at 1.27 Å beneath it as cut", "half a plane of La, with Si at 1.11 Å beneath it as cut"]}, "method": {"name": "r²SCAN on a slab", "program": "dft", "known_error": "In our r²SCAN tests, work functions were 0.2 eV too low on average and up to 0.7 (37 faces of 16 crystals), and five elements' mean surface energies within 21% of measurement; compounds' are untested."}, "notes": ["The surface stress is rough: in our test on one face of a metal, it went from 0.8 to 1.9 N/m with the mesh and the thickness.", "The cut leaves half of one plane on each side, and a face that ends in a whole plane can have very different values.", "The cut breaks 27.4 La–Si (3.22 to 3.29 Å), 11.0 La–Rh (3.28 Å) and 5.5 Rh–Si (2.38 Å) bonds per nm², for the two new faces together.", "The slab's two sides differ, so its energy and stress are their means, and any pair of numbers is in the order of the terminations.", "The slab is bare and stoichiometric. A learned potential (PET-OMat) chose its cut and starting positions, from which r²SCAN relaxed it, with its middle held. A reconstruction may have been missed, and no other thickness was tried."], "values": {"mean_surface_energy_J_per_m2": 1.66, "work_function_eV": [2.44, 2.47], "mean_tensile_surface_stress_averaged_over_directions_N_per_m": 2.3, "outer_atoms_move_out_from_slab_middle_A": [{"La": -0.29}, {"La": -0.2}]}, "structure": {"cell": {"a": 4.339, "b": 16.95, "c": 4.205}, "sites": [["La", "4c", 0, 0.1058, 0.25], ["Rh", "4c", 0, 0.3192, 0.25], ["Si", "4c", 0, 0.4598, 0.25], ["Si", "4c", 0, 0.7505, 0.25]], "relaxed_in": "r²SCAN", "starting_structure": "a calculated one from the Open Quantum Materials Database", "slab": {"atoms": 32, "thickness_A": 17.0, "surface_cell": {"a": 6.04, "b": 6.04, "gamma": 88.2}}}, "ground_state": {"method": "r²SCAN", "program": "dft", "energy_above_hull_meV_per_atom": 5, "magnetic_order": "none"}, "notes_on_the_results": {"notes": ["Another cut of this face gives 1.56 J/m², as the mean of its two sides.", "Another cut of this face gives 1.57 J/m², as the mean of its two sides."]}, "run_times": {"this_property": ["The learned potential PET-OMat, first guess at the structure, which DFT may not use (8 atoms): 7 s on 4 vCPUs (AMD EPYC).", "The learned potential PET-OMat, screening and relaxations of candidate slabs, 4 runs (at most 112 atoms): from 17 s (1 face) to 2.8 min (13 faces) on 16 vCPUs (Intel Xeon), summing to 4.2 min.", "r²SCAN relaxation in a fixed cell, 5 runs (cell with vacuum): from 26 s (24 atoms, 45 k-points, 6 steps) to 45 s (32 atoms, 36 k-points, 5 steps) on 16 vCPUs (AMD EPYC), summing to 2.9 min.", "r²SCAN single point, 9 runs: from 20 s (8 atoms, 1,456 k-points) to 42 s (32 atoms, 81 k-points, cell with vacuum) on 16 vCPUs (AMD EPYC), summing to 4.2 min.", "Together these used 3.0 vCPU-hours.", "These runs were for 5 cuts of its faces together."]}}